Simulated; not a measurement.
{"film": "porous organosilicate glass (SiCOH) with two methyl groups to three Si", "guest": "Cd", "method": "Plane-wave PAW DFT in our DFT code, at Γ, in fixed periodic cells with one added atom of the guest. Many starts were proposed by a learned potential, and r²SCAN found every structure here, with a cutoff of 330 eV, coarse grids and a held total spin. Energies are single points at those structures, with a free spin and the program's search for lower electronic states, in r²SCAN, r²SCAN+rVV10 and PBEsol at 570 eV, and in HSE06 and DD-PBE0 at 510 eV. (The cutoffs are smooth, and the program's warnings quote their upper ends, 10% higher.) Another method may prefer another site, spin or path than r²SCAN's. DD-PBE0 is PBE0 with 1/ε∞ of exact exchange, here 0.54. A full shell with a wide gap was tested for a magnetic state only in r²SCAN. There is no spin–orbit coupling, and no thermal or zero-point term. A cell's highest filled and lowest empty Kohn–Sham levels are given where they lie at the guest, shifted for its images, which can put them outside the gap.", "cells": "The film is modelled by 5 periodic cells, with no surface, which were chosen from 12 for a low energy and a wide gap. Each was built from chosen groups, with no dangling bond, by Wooten, Winer and Weaire's bond switching on our own rough springs, at a chosen 1.12 g/cm³ and around a pore about 1 nm wide, so its chemistry is assumed, and a deposited film has more defects. The learned potential PET-MAD-S 1.6 then relaxed each, with or without a brief anneal, and kept whichever of 50 or more local disturbances lowered it, and r²SCAN+rVV10 relaxed it to zero stress. This record uses 3 of them.", "check_against_measurements": "We found no measured energy of solution or charge level to check these against. Ten ions' bonds in silica, two silicate glasses and As₂Se₃ were a mean of 3.7% from those in X-ray absorption, and mostly too long, which missed our mark of 3%. The measured ions have compensating charges nearby, which these lack, and six are in a glass of another composition.", "known_errors": "Cells scatter by a median 0.14 eV, and in 10 trials another seed's first search moved the stablest energy by a mean of 0.15 eV (each about 6% of a typical one), and at worst by 0.65 eV. In cells four times as large, 9 energies at charge +1 moved by a mean of 0.02 eV (about 1%), 16 at +2 by 0.10 eV (2%), and 10 at higher charges by 0.25 eV (5%), and at worst by 0.53 eV. About a tenth of charged sites have a potential that is centred away from the guest, and can be further off. VASP's r²SCAN, at the same structures, differed from 21 energies of solution by a mean of 0.04 eV (1.5%). A search twice as hard found a site over 0.1 eV lower for 16 of 81 charges, and ended that much higher for 3. Real films have rarer and deeper sites, and other defects, than a few small cells do, and their density may differ.", "film_alone": {"atoms_in_a_cell": {"Si": 27, "C": 18, "O": 45, "H": 54}, "density_g_per_cm3": 1.29, "r²SCAN_permittivity_at_Γ_as_a_median_of_three_cells": {"static": 2.59, "optical": 1.85}, "gap_at_Γ_eV": {"r²SCAN": 6.39, "r²SCAN+rVV10": 6.26, "PBEsol": 5.65, "HSE06": 7.02, "DD-PBE0": 10.24}}, "definitions": "An energy of solution is that of moving one atom from its own crystal (hcp Cd, relaxed in each semilocal method on a dense mesh), or from the vacuum, to the lowest site found in a cell. Any electrons go to or from the middle of that method's gap. A real contact sets another Fermi level, and each eV higher adds the charge × 1 eV, so a negative energy needn't mean that the metal dissolves. A charge is the whole cell's, and needn't be the guest's oxidation state. Its images are corrected by Kumagai and Oba's scheme. Charges from 0 to +2 were tried. A learned potential relaxed over 100 starts in a cell, in its voids and its bonds, and at each charge r²SCAN relaxed the lowest few and some others. The guest replaces no atom, so a slow reaction with the film could end lower. A charge has values only if r²SCAN leaves no loose electron, hole or spin in the film in at least half of the cells, though the film's own bonds may take up or give a pair of electrons. A level under 0 or over the gap lies in a band. Two of the film's atoms count as bonded up to 0.33 Å over their covalent radii's sum, unless both are Si, Ge, B or P and they share two or more N, O or C neighbours. A bond is listed as broken or made only if their distance also changes by over 0.5 Å, and a metal's contacts with metals, Si or Ge aren't listed.", "stablest_charge_at_mid-gap": {"r²SCAN": "0", "r²SCAN+rVV10": "0", "PBEsol": "0", "HSE06": "0", "DD-PBE0": "0"}, "its_mean_energy_of_solution_eV": {"from_its_crystal": {"r²SCAN": 0.96, "r²SCAN+rVV10": 1.03, "PBEsol": 1.12}, "from_the_free_atom": {"r²SCAN": -0.11, "r²SCAN+rVV10": -0.3, "PBEsol": -0.07, "HSE06": 0.01, "DD-PBE0": 0.04}}, "mean_charge_levels_over_the_valence_edge_eV": {"r²SCAN": {"+2/+1": 1.51, "+1/0": 1.97}, "r²SCAN+rVV10": {"+2/+1": 1.56, "+1/0": 2.04}, "PBEsol": {"+2/+1": 1.38, "+1/0": 1.56}, "HSE06": {"+2/+1": 2.14, "+1/0": 2.45}, "DD-PBE0": {"+2/+1": 4.31, "+1/0": 4.8}}, "methods_agree_on": {"the_stablest_charge": true, "the_sign_from_its_crystal": true, "the_sign_from_the_free_atom": false}, "by_charge": {"0": {"mean_from_its_crystal_eV": {"r²SCAN": 0.96, "r²SCAN+rVV10": 1.03, "PBEsol": 1.12}, "mean_from_the_free_atom_eV": {"r²SCAN": -0.11, "r²SCAN+rVV10": -0.3, "PBEsol": -0.07, "HSE06": 0.01, "DD-PBE0": 0.04}, "r²SCAN_lowest_sites": {"cell 1": {"from_its_crystal_eV": 0.97, "film's_bonds_changed": "none", "neighbours_Å": "none (the nearest is H at 3.07)", "guest's_Bader_charge_e": 0.08, "cell's_moment_μB": 0, "highest_filled_level": {"over_the_film's_valence_edge_eV": 2.26, "share_on_the_guest": 0.76}, "atoms_within_3.6_Å_of_the_guest_xyz": "H -0.43 -0.75 2.94; H -1.16 0.92 -2.82; H -0.07 3.02 -1.15; H -0.51 -2.82 -1.60; O 2.46 -2.19 -0.84; O 3.55 -0.16 0.32"}, "cell 2": {"from_its_crystal_eV": 0.94, "film's_bonds_changed": "none", "neighbours_Å": "none (the nearest is H at 3.38)", "guest's_Bader_charge_e": 0.07, "cell's_moment_μB": 0, "highest_filled_level": {"over_the_film's_valence_edge_eV": 2.19, "share_on_the_guest": 0.83}, "atoms_within_3.6_Å_of_the_guest_xyz": "H 0.70 0.83 3.20; H 1.73 0.80 -3.04"}, "cell 3": {"from_its_crystal_eV": 0.97, "film's_bonds_changed": "none", "neighbours_Å": "none (the nearest is O at 3.49)", "guest's_Bader_charge_e": 0.05, "cell's_moment_μB": 0, "highest_filled_level": {"over_the_film's_valence_edge_eV": 2.14, "share_on_the_guest": 0.86}, "atoms_within_3.6_Å_of_the_guest_xyz": "O -0.59 2.37 2.50; O -2.82 1.23 1.80; H 2.42 -1.39 2.27"}}}, "+1": {"mean_from_its_crystal_eV": {"r²SCAN": 2.19, "r²SCAN+rVV10": 2.12, "PBEsol": 2.39}, "mean_from_the_free_atom_eV": {"r²SCAN": 1.12, "r²SCAN+rVV10": 0.79, "PBEsol": 1.19, "HSE06": 1.07, "DD-PBE0": 0.36}, "r²SCAN_lowest_sites": {"cell 1": {"from_its_crystal_eV": 2.14, "charge_correction_in_that_eV": 0.51, "film's_bonds_changed": "none", "neighbours_Å": "O 2.48, O 2.67", "guest's_Bader_charge_e": 0.83, "cell's_moment_μB": 1.0, "guest's_Hirshfeld_moment_μB": 0.73, "highest_filled_level": {"over_the_film's_valence_edge_eV": 0.58, "share_on_the_guest": 0.66}, "lowest_empty_level": {"over_the_film's_valence_edge_eV": 1.89, "share_on_the_guest": 0.66}, "atoms_within_3.6_Å_of_the_guest_xyz": "O 0.85 2.31 0.27; O 2.18 0.86 -1.26; O 0.49 -1.41 2.29; O 1.02 -1.02 -2.49; H -2.42 -0.08 2.06; O 0.34 1.05 3.10; Si 2.20 2.39 -0.68; Si 2.52 -0.47 -2.16; H 2.90 -1.99 -0.28; O -1.14 2.78 1.87; Si 1.10 -0.36 3.40"}, "cell 2": {"from_its_crystal_eV": 2.19, "charge_correction_in_that_eV": 0.49, "film's_bonds_changed": "none", "neighbours_Å": "O 2.49, O 2.53, O 2.64", "guest's_Bader_charge_e": 0.82, "cell's_moment_μB": 1.0, "guest's_Hirshfeld_moment_μB": 0.71, "highest_filled_level": {"over_the_film's_valence_edge_eV": 0.86, "share_on_the_guest": 0.65}, "lowest_empty_level": {"over_the_film's_valence_edge_eV": 2.22, "share_on_the_guest": 0.64}, "atoms_within_3.6_Å_of_the_guest_xyz": "O -1.22 1.66 1.39; O 1.05 2.23 -0.54; O 2.32 0.70 1.04; O 2.03 -1.75 0.36; O -2.95 0.88 -0.36; H 0.30 -2.20 -2.23; Si -2.29 2.20 0.26; Si 2.70 -0.82 1.51; H 1.61 -1.07 -2.64; Si 2.46 2.17 0.33; O -1.44 2.94 -0.89; O 0.16 0.75 3.37; C 1.38 -2.11 -2.39"}, "cell 3": {"from_its_crystal_eV": 2.24, "charge_correction_in_that_eV": 0.49, "film's_bonds_changed": "none", "neighbours_Å": "O 2.49, O 2.50, O 2.50", "guest's_Bader_charge_e": 0.8, "cell's_moment_μB": 1.0, "guest's_Hirshfeld_moment_μB": 0.75, "highest_filled_level": {"over_the_film's_valence_edge_eV": 0.67, "share_on_the_guest": 0.7}, "lowest_empty_level": {"over_the_film's_valence_edge_eV": 2.12, "share_on_the_guest": 0.67}, "atoms_within_3.6_Å_of_the_guest_xyz": "O -1.12 -1.41 1.72; O -0.92 -1.61 -1.67; O 1.55 -1.60 -1.13; O 0.11 0.57 2.77; H 2.62 -0.47 1.56; Si 0.50 -2.28 -2.21; Si -0.99 -0.56 3.12; H -3.16 0.50 -1.39; Si -2.55 -1.86 -1.61; Si 2.78 -2.20 -0.19"}}}, "+2": {"mean_from_its_crystal_eV": {"r²SCAN": 3.87, "r²SCAN+rVV10": 3.69, "PBEsol": 3.84}, "mean_from_the_free_atom_eV": {"r²SCAN": 2.8, "r²SCAN+rVV10": 2.35, "PBEsol": 2.64, "HSE06": 2.44, "DD-PBE0": 1.18}, "r²SCAN_lowest_sites": {"cell 1": {"from_its_crystal_eV": 3.63, "charge_correction_in_that_eV": 2.02, "film's_bonds_changed": "none", "neighbours_Å": "H 2.23, O 2.28, O 2.30, O 2.47, O 2.48, O 2.61", "guest's_Bader_charge_e": 1.38, "cell's_moment_μB": 0, "lowest_empty_level": {"over_the_film's_valence_edge_eV": 2.05, "share_on_the_guest": 0.43}, "atoms_within_3.6_Å_of_the_guest_xyz": "H 1.61 1.12 -1.06; O -2.22 0.05 -0.51; O -0.08 0.77 2.16; O 0.88 -2.07 -1.04; O -0.19 -2.14 1.23; C 0.94 1.47 -1.87; H 0.46 0.68 -2.43; O 2.22 0.35 1.32; H 0.25 2.25 -1.53; O -1.08 -1.20 -2.46; Si 1.06 -2.82 0.42; Si 1.49 0.84 2.74; Si -2.53 -1.10 -1.72; Si -1.59 0.60 2.85; O -2.51 1.37 1.75; Si 0.17 -2.25 -2.54; O 2.42 -2.25 1.05; Si -3.35 0.85 0.47; O -1.90 -0.99 2.82; Si 3.29 -0.88 1.07"}, "cell 2": {"from_its_crystal_eV": 3.72, "charge_correction_in_that_eV": 2.02, "film's_bonds_changed": "none", "neighbours_Å": "O 2.29, O 2.33, O 2.33, O 2.39, O 2.42, O 2.44", "guest's_Bader_charge_e": 1.4, "cell's_moment_μB": 0, "lowest_empty_level": {"over_the_film's_valence_edge_eV": 2.21, "share_on_the_guest": 0.44}, "atoms_within_3.6_Å_of_the_guest_xyz": "O 1.99 0.65 -0.95; O 0.34 1.62 1.65; O -1.39 -1.67 0.84; O -0.42 -0.65 -2.26; O -1.60 1.32 -1.25; O 0.56 -0.84 2.22; Si -0.87 0.89 -2.65; Si -0.22 -2.27 1.88; Si 0.26 0.61 2.98; O 2.48 -1.81 -0.54; Si 1.64 2.10 -1.67; O 1.06 2.99 -0.46; O -3.20 0.10 0.37; O 0.47 1.79 -2.74; O 0.77 -3.12 0.93; Si -3.05 1.50 -0.43; Si 3.13 -0.54 -1.31; Si 1.07 3.06 1.18; Si -3.04 -1.44 0.80; O 0.45 -3.02 -1.71; Si 1.53 -3.13 -0.51; Si -0.61 -2.26 -2.68"}, "cell 3": {"from_its_crystal_eV": 4.27, "charge_correction_in_that_eV": 1.95, "film's_bonds_changed": "none", "neighbours_Å": "O 2.23, O 2.28, O 2.29, O 2.36, O 2.42", "guest's_Bader_charge_e": 1.42, "cell's_moment_μB": 0, "lowest_empty_level": {"over_the_film's_valence_edge_eV": 1.41, "share_on_the_guest": 0.5}, "atoms_within_3.6_Å_of_the_guest_xyz": "O -1.66 -0.64 1.33; O 1.77 -1.42 0.25; O -1.07 -0.38 -1.99; O -0.40 1.50 1.79; O 1.42 -0.21 -1.94; Si 2.68 -0.79 -1.02; Si -1.59 0.56 2.48; Si 0.24 -0.81 -2.95; H 2.99 1.46 -0.07; Si -2.95 -1.58 0.73; O -3.29 -0.85 -0.67; Si 1.67 -2.84 1.18; Si -2.76 -0.43 -2.15; O 0.26 -3.49 0.73"}}}}, "doubts": ["Some of these results are doubtful; see the notes after them."], "notes_on_the_results": {"doubts": ["No lower charge than the stablest was tried."]}, "run_times": ["the guest's starting places, by geometry alone, 3 runs: 27 to 28 s each on 4 vCPUs (Intel Xeon).", "relaxations with a learned potential, and not DFT, 18 runs (145 atoms): 6 to 38 s each on one shared H100.", "relaxations at each charge, in r²SCAN at the searches' cutoff, in our DFT code, 3 runs (145 atoms): 1,935 to 5,321 s each on 8 vCPUs (Intel Xeon).", "single points in r²SCAN, then r²SCAN+rVV10, then PBEsol, with the search for lower states, in our DFT code, 12 runs (144 to 145 atoms): 53 to 625 s each on 8 vCPUs (AMD EPYC, Intel Xeon).", "single points in HSE06, then DD-PBE0, with the search for lower states, in our DFT code, 3 runs (144 atoms): 16 to 21 s each on one H200.", "single points in HSE06, then DD-PBE0, with the search for lower states, in our DFT code, 9 runs (145 atoms): 16 to 41 s each on one H100.", "relaxations of the film with the guest taken out, in r²SCAN at the searches' cutoff, in our DFT code, 3 runs (144 atoms): 192 to 283 s each on 4 vCPUs (AMD EPYC, AMD EPYC 9755).", "single points in r²SCAN, with the search for lower states, in our DFT code, 3 runs (144 atoms): 50 to 126 s each on 8 vCPUs (AMD EPYC, AMD EPYC 9755).", "the free atom in r²SCAN, in our DFT code (1 atoms): 21 s on 8 vCPUs (AMD EPYC).", "the free atom in r²SCAN+rVV10, in our DFT code (1 atoms): 33 s on 8 vCPUs (AMD EPYC).", "the free atom in PBEsol, in our DFT code (1 atoms): 8 s on 8 vCPUs (AMD EPYC).", "the free atom in HSE06, in our DFT code (1 atoms): 29 s on 8 vCPUs (AMD EPYC).", "the free atom in DD-PBE0, in our DFT code (1 atoms): 87 s on 8 vCPUs (Intel Xeon).", "the guest's own crystal, relaxed in r²SCAN, in our DFT code (2 atoms): 21 s on 8 vCPUs (AMD EPYC).", "the guest's own crystal, relaxed in r²SCAN+rVV10, in our DFT code (2 atoms): 26 s on 8 vCPUs (AMD EPYC).", "the guest's own crystal, relaxed in PBEsol, in our DFT code (2 atoms): 16 s on 8 vCPUs (AMD EPYC)."]}